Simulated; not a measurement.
{"material": "amorphous Ge₃₀Te₄₀Se₃₀", "nominal_atomic_percent": {"Ge": 30.0, "Se": 30.0, "Te": 40.0}, "how_its_cells_were_made": "A learned potential (a NEP) cooled 6 melts of about 100 atoms (starting temperature 1200 K) at 0.7 K/ps, under 0.3 GPa, and another, PET-MAD, annealed them. VASP, in r²SCAN+rVV10 without spin, then relaxed each glass's atoms and volume at 0 K. The melts were cooled under a load, which was chosen to bring six trial glasses near their measured densities. So fast a quench leaves more disorder than a real glass has, and the composition may really crystallise or unmix.", "cell": "Number 2 of 6. One cell's values scatter about the glass's.", "atoms_in_the_cell": {"Ge": 30, "Se": 30, "Te": 40}, "structure": {"method": "A learned potential's quench, last relaxed in r²SCAN+rVV10 by our DFT code.", "cubic_cell_side_angstrom": 14.871, "positions_angstrom": {"Ge": [[5.98, 0.17, 5.92], [9.0, 11.79, 0.39], [8.99, 4.95, 10.56], [5.88, 12.56, 9.36], [4.18, 14.01, 10.49], [6.87, 11.13, 1.68], [2.01, 8.83, 3.85], [9.46, 12.13, 11.39], [6.35, 3.3, 1.61], [4.61, 9.01, 9.18], [1.65, 5.6, 12.1], [8.43, 12.43, 6.73], [6.94, 8.33, 3.15], [2.16, 3.05, 0.39], [4.14, 6.15, 2.36], [1.32, 9.07, 10.73], [6.31, 6.55, 8.33], [12.69, 12.13, 1.69], [14.44, 4.64, 13.03], [13.09, 3.25, 6.18], [13.25, 11.96, 10.6], [9.53, 4.09, 14.18], [10.7, 10.07, 8.7], [4.2, 3.0, 4.42], [0.13, 6.89, 2.04], [10.04, 2.4, 8.34], [14.85, 6.74, 6.1], [11.82, 2.8, 11.33], [11.19, 0.22, 5.24], [5.18, 14.66, 2.43]], "Se": [[10.2, 9.72, 0.04], [6.52, 3.36, 3.97], [11.55, 1.11, 9.68], [4.8, 1.63, 0.93], [8.15, 5.43, 12.72], [8.21, 2.45, 0.45], [6.95, 10.55, 4.01], [12.17, 11.96, 8.48], [4.9, 6.86, 10.22], [11.37, 4.98, 10.52], [14.75, 9.21, 3.01], [6.51, 8.85, 0.88], [2.39, 9.72, 8.69], [0.81, 6.8, 10.23], [2.25, 7.18, 5.53], [10.8, 2.22, 13.37], [8.91, 10.09, 7.17], [9.89, 9.85, 10.92], [8.27, 2.82, 9.89], [5.37, 6.88, 4.22], [8.6, 6.75, 9.03], [2.81, 10.86, 4.74], [5.62, 8.46, 7.08], [2.83, 8.02, 1.68], [6.35, 4.42, 7.3], [5.59, 5.33, 0.62], [13.98, 9.82, 11.3], [5.95, 10.47, 10.49], [14.17, 2.93, 11.35], [14.55, 3.72, 0.3]], "Te": [[9.52, 4.96, 3.17], [4.59, 12.49, 1.12], [11.56, 1.28, 2.9], [5.36, 12.44, 6.73], [1.76, 12.43, 2.99], [11.42, 9.89, 2.24], [14.43, 12.4, 14.52], [2.35, 4.32, 3.05], [0.17, 13.8, 10.15], [2.46, 1.55, 12.44], [3.04, 3.76, 10.87], [0.17, 4.46, 7.42], [10.72, 12.55, 5.37], [2.17, 12.7, 11.68], [10.62, 13.76, 1.39], [3.26, 0.63, 8.58], [8.95, 1.12, 6.37], [14.1, 8.11, 14.72], [8.35, 13.55, 9.36], [3.51, 0.37, 4.45], [13.35, 3.65, 3.62], [12.99, 6.37, 4.31], [7.38, 14.24, 3.7], [12.63, 6.52, 13.01], [2.72, 9.5, 12.88], [3.44, 6.9, 13.42], [10.86, 4.43, 6.91], [13.39, 0.71, 6.57], [1.25, 0.82, 1.66], [2.58, 13.11, 7.41], [11.77, 7.77, 8.12], [5.04, 0.54, 12.52], [9.21, 7.51, 4.09], [7.54, 12.35, 13.11], [14.26, 0.27, 14.54], [14.01, 13.09, 3.75], [10.97, 5.62, 0.86], [3.85, 4.02, 6.83], [11.68, 12.99, 12.46], [14.18, 8.88, 7.38]]}}, "density": {"method": "The volume that VASP's r²SCAN+rVV10 gave after the learned potential's quench.", "known_error": "It was about 4% under the measured density in 32 chalcogenide glasses and films.", "g_per_cm3": 4.87}, "thermal_conductivity": {"method": "Calculated by the harmonic theory of Allen and Feldman, in r²SCAN+rVV10 without spin, by our plane-wave PAW DFT code. That relaxed the cell's atoms again at its volume, to 0.003 eV/Å, and found its force constants by perturbation theory, at 300 eV and Γ. They were interpolated to 4×4×4 wavevectors, with the long-ranged forces of the Born charges. A mode's diffusivity sums its couplings to the others by the heat flux, and we gave that sum's delta function a Gaussian's standard deviation of 0.32 meV, which is four spacings of the lower half of the modes. The modes have Bose–Einstein statistics, and the structure is frozen at every temperature. Anharmonicity, the long free paths of sound waves, any electrons' heat and a film's interfaces are left out.", "known_error": "It usually reads low, and it failed its check on changes. For about 35 chalcogenide glasses and films at room temperature, it gave a median of about 0.75 of the measured value, and 0.6 to 1.15 for eight in ten. Most bulk selenides read about 0.7, as did Ge₂Sb₂Te₅, the best-measured film, while one laboratory's films and two Te-rich glasses mostly read high. It followed the changes among bulk Ge–Ga–Se glasses, but among like tellurides it did worse than assuming none. Other temperatures are unchecked, and many such glasses soften or crystallise below 600 K.", "at_300_k_w_per_m_k": 0.136, "along_x_y_and_z_at_300_k_w_per_m_k": [0.138, 0.144, 0.126], "by_temperature_w_per_m_k": {"100 K": 0.126, "150 K": 0.132, "200 K": 0.134, "250 K": 0.136, "300 K": 0.136, "400 K": 0.137, "500 K": 0.137, "600 K": 0.138}}, "dielectric_response": {"method": "Perturbation theory in r²SCAN+rVV10 by our DFT code, on one shifted k-point, with the ions' part from the harmonic modes at Γ. One soft mode can dominate that part in a cell.", "known_error": "These weren't checked against measurements, and defect levels in a quenched cell's gap can inflate them. In 99 chalcogenide cells the electronic constant was a median 6% above that of a method in VASP, and the static one 9%. In this cell, the program warned that the k-points may be too few for this response.", "electronic_dielectric_constant": 12.2, "static_dielectric_constant": 24.2, "mean_born_charges_e": {"Ge": 2.33, "Se": -1.56, "Te": -0.58}}, "run_times": ["r²SCAN+rVV10 relaxation, perturbation theory with a field and Allen–Feldman sums in our DFT code (100 atoms): 2,330 s on 16 vCPUs (AMD EPYC)."]}